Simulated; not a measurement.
{"formula": "NiBi3", "space_group": "Pnma", "property": "dilute substitutional solute", "of": {"solute": "Cu"}, "method": {"name": "r²SCAN+rVV10 supercell, relaxed in a fixed cell and corrected for its strain", "program": "dft", "known_error": "In pure non-magnetic metals, plain r²SCAN missed 22 measured heats of solution by 0.13 eV on average and up to 0.5, 32 changes of volume by 0.6 Å³ and up to 3.8, with transition metals' the worst, and 18 bindings with a vacancy by 0.07 eV and up to 0.2, and all three heats at saturation were 0.3 to 0.7 eV too high; no compound was checked."}, "notes": ["One atom of Cu took the place of one of Bi or Ni in a supercell of 48 atoms that repeats every 9.8 Å, and the atoms were relaxed in the fixed cell. Each of four unlike sites was calculated.", "An element's sites are numbered in the order in which the structure lists them.", "The values leave out spin–orbit coupling."], "structure": {"cell": {"a": 8.84, "b": 4.139, "c": 11.42}, "sites": [["Ni", "4c", 0.0901, 0.25, 0.0176], ["Bi", "4c", 0.3061, 0.25, 0.3873], ["Bi", "4c", 0.3828, 0.25, 0.083], ["Bi", "4c", 0.4044, 0.25, 0.6736]], "relaxed_in": "r²SCAN+rVV10", "starting_structure": "a calculated one from the Materials Project"}, "values": {"replaces": "Bi", "site": ["Bi", "4c", 0.3061, 0.25, 0.3873], "heat_of_solution_from_its_element_eV": 0.61, "chemical_potential_of_the_replaced_atom_for_that_heat_from_its_element_eV": 0.0, "heat_of_solution_at_saturation_eV": 0.61, "change_of_volume_Å3_per_solute_atom": -6.2}, "ground_state": {"method": "r²SCAN+rVV10", "program": "dft", "energy_above_hull_meV_per_atom": 13, "magnetic_order": "none"}, "notes_on_the_results": {"notes": ["Its heat of solution on Bi1 is 0.61 eV, counted from fcc Cu (space group Fm-3m). That is for the growth of the host that favours the solute most, with a chemical potential, counted from the element at 0 K, of 0.00 eV for Bi, in equilibrium with elemental Bi. The heat would be 0.62 eV on Ni, 0.62 eV on Bi3 and 0.91 eV on Bi2, in the growth that favours each. None of the compounds of Cu that were calculated would form first in that growth, so the heat at saturation is the same. The higher the heat at saturation, the less dissolves.", "With the Cu on Bi1, relaxing moves the nearest atoms: 3 Ni by 0.09 Å outwards on average. The Cu ends 0.51 Å off the site, and as nearest neighbours has 3 Ni at 2.50 to 2.53 Å and 4 Bi at 2.84 to 2.99 Å. By the cell's stress and the host's bulk modulus, each atom of Cu would shrink the crystal by 6.2 Å³, or 24% of a mean atom's volume. The Cu has next to no moment.", "On Ni the Cu would change the volume by +2.5 Å³, and has 2 Ni at 2.63 Å and 7 Bi at 2.76 to 2.83 Å. On Bi3 it would change the volume by −4.3 Å³, ends 0.54 Å off the site, and has 3 Ni at 2.49 Å and 3 Bi at 2.78 to 2.91 Å. On Bi2 it would change the volume by −7.5 Å³, ends 0.89 Å off the site, and has 1 Ni at 2.49 Å and 4 Bi at 2.87 to 2.90 Å.", "No site between the atoms was calculated. Each cell was relaxed again after the Cu had been pushed 0.3 Å off its place, so that no symmetry could hold it. That gained no more than 0.02 eV. A lower form may still have been missed. Zero-point motion and the entropy of vibrations are left out."]}, "run_times": {"this_property": ["Choice of a supercell: 3 s on 16 vCPUs (AMD EPYC).", "r²SCAN+rVV10 single point (16 atoms, 360 k-points): 61 s on 16 vCPUs (AMD EPYC).", "r²SCAN+rVV10 single point, 14 runs: from 60 s (48 atoms, 18 k-points, spin-polarised) to 6.5 min (48 atoms, 120 k-points) on 16 vCPUs, summing to 46 min.", "r²SCAN+rVV10 relaxation in a fixed cell, 12 runs (48 atoms, 18 k-points): from 50 s (4 steps) to 3.1 min (13 steps) on 16 vCPUs, summing to 23 min.", "Together these used 19 vCPU-hours.", "Its runs, timed or not, include those on the perfect crystal, but not any shared ones behind its elements' energies and its competing phases."]}}